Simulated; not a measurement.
{"formula": "BaAgAuSb2", "space_group": "I-4m2", "property": "relaxed structure and formation energy", "method": {"name": "r²SCAN+rVV10", "program": "dft"}, "notes": ["A learned potential took the relaxation's first steps, and DFT finished it. No distortion of lower symmetry was looked for, except any that an order of spins or orbitals brings, so the crystal may be unstable against one.", "The values with spin–orbit coupling rest on a further run, with no atom moved. All the others leave it out.", "The hull is built from a list of measured and predicted phases of these elements, in the same method. Most of those were relaxed by a learned potential and then loosely by DFT, which in a few left the potential's cell as it was.", "In our tests the cohesive energies of 22 transition metals missed by 0.4 eV per atom on average, and a compound carries its elements' errors in proportion.", "The states at the Fermi level are averaged over about 0.1 eV.", "The formation energy is relative to bcc Ba, fcc Ag, fcc Au and rhombohedral Sb.", "Our list of phases has no other structure of this formula, so none was compared."], "values": {"formation_energy_eV_per_atom": -0.574, "energy_above_hull_meV_per_atom": 63, "cohesive_energy_eV_per_atom": 3.53, "band_gap_eV": 0.0, "states_at_fermi_level_per_eV_per_atom": 0.25, "unenhanced_sommerfeld_coefficient_mJ_per_K2_per_mol_of_atoms": 0.58, "density_g_per_cm3": 8.45, "volume_Å3_per_atom": 26.95, "magnetic_order": "none", "formation_energy_with_spin_orbit_eV_per_atom": -0.572, "band_gap_with_spin_orbit_eV": 0.0, "states_at_fermi_level_with_spin_orbit_per_eV_per_atom": 0.24, "dimensions_of_bonding": 3, "is_polar": false, "nearest_neighbours_Å": {"Ag–Sb": 2.81, "Au–Sb": 2.81, "Ba–Ag": 3.73}, "neighbours": {"Ba": "4 Ag at 3.73 Å, 4 Au at 3.73 Å and 8 Sb at 3.74 Å [2 more Sb at 4.20 Å]", "Ag": "4 Sb at 2.81 Å, 4 Au at 3.46 Å and 4 Ba at 3.73 Å", "Au": "4 Sb at 2.81 Å, 4 Ag at 3.46 Å and 4 Ba at 3.73 Å", "Sb": "2 Ag at 2.81 Å, 2 Au at 2.81 Å, 1 Sb at 2.86 Å and 4 Ba at 3.74 Å [1 more Ba at 4.20 Å]"}, "lowest_mixture_of_other_formulas": [{"formula": "BaAuSb", "space_group": "P6_3/mmc", "share_of_atoms": 0.6, "formation_energy_eV_per_atom": -1.061, "structure_is_from": "the Materials Project"}, {"formula": "Ag", "share_of_atoms": 0.2}, {"formula": "Sb", "share_of_atoms": 0.2}], "energy_above_that_mixture_meV_per_atom": 63}, "structure": {"cell": {"a": 4.889, "c": 11.274}, "sites": [["Ba", "2a", 0, 0, 0], ["Ag", "2c", 0, 0.5, 0.25], ["Au", "2d", 0, 0.5, 0.75], ["Sb", "4e", 0, 0, 0.373]], "relaxed_in": "r²SCAN+rVV10", "before_relaxation": {"source": "a calculated one from the Alexandria database", "space_group": "I-4m2", "cell": {"a": 4.885, "c": 11.792}, "sites": [["Ba", "2a", 0, 0, 0], ["Ag", "2c", 0, 0.5, 0.25], ["Au", "2d", 0, 0.5, 0.75], ["Sb", "4e", 0, 0, 0.3743]]}}, "notes_on_the_results": {"notes": ["No lower state came from starting with parallel spins.", "Its electrons could fill whole bands, but these overlap the next by at least 0.93 eV."], "on_the_method": {"known_error": "On compounds with a large volume per atom in our tests, it missed measured formation enthalpies by 0.06 eV per atom and volumes by 1.7% on average. Its competing phases and elements may have used any of our builds. Put on one zero, their energies agreed within 0.13 meV per atom in nine of ten, but about one magnetic run in fifty ended in another state."}}, "run_times": {"relaxation_and_ground_state": ["The learned potential PET-MAD, first guess at the structure, which DFT may not use (5 atoms): 9 s on 4 vCPUs (Intel Xeon).", "r²SCAN+rVV10 single point, 5 runs (5 atoms): from 7 s (245 k-points, light settings) to 27 s (600 k-points) on 4 vCPUs, summing to 81 s.", "r²SCAN+rVV10 relaxation (5 atoms, 288 k-points, 8 steps): 49 s on 4 vCPUs (Intel Xeon).", "r²SCAN+rVV10 single point with band energies (5 atoms, 400 k-points, bands at 153 k-points): 33 s on 4 vCPUs (Intel Xeon).", "r²SCAN+rVV10 single point with density of states (5 atoms, 147 k-points, 1,176-point k-mesh for the density of states): 39 s on 4 vCPUs (Intel Xeon).", "r²SCAN+rVV10+SOC single point with density of states (5 atoms, 147 k-points, 1,176-point k-mesh for the density of states): 21 s on 16 vCPUs (Intel Xeon).", "Together these used 20 vCPU-minutes."]}}